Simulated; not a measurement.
{"material": "GaN with B on 20.8% of the cation sites, stress-free", "wanted": "its permittivity, stiffness and piezoelectric constants", "series": ["GaN with n B on cation sites, in a cell of 48 formula units, stress-free: the number n changes"], "method": "Plane-wave PAW DFT in our DFT code, at 0 K, in a neutral periodic cell of 48 formula units, Ga38B10N48, with a smooth cutoff centred at 570 eV (510 in HSE06). Structures were searched with the learned potential PET-MAD, and relaxed on the forces of r²SCAN+rVV10. The cations are in one fixed quasi-random arrangement. The cell's a and c are relaxed, and it keeps its hexagonal shape. Values in r²SCAN, PBEsol, LDA and HSE06 are each relaxed again in that functional, on its own lattice. Gaps are between the last filled and the first empty level on four k-points that include Γ, after a search for lower electronic states. Optical permittivities and Born charges are by perturbation theory, on k-points that our DFT code refines. The ions' harmonic response, the stiffness and the Berry phases are by finite differences on a shifted 2×2×2 k-mesh, and in HSE06 on those four points.", "definitions": "Permittivities are relative and at fixed strain, stiffnesses are at fixed field, and piezoelectric constants are the proper ones. All are those of one domain, with no part from moving walls, hopping defects or a change of phase. Axis 3 is c, from a cation to the anion that it bonds along c, and the tensors are averaged about it. d33f = e33/C33 and e31f = e31 − e33·C13/C33 are a clamped film's, kt² = e33²/(e33² + ε₀·ε33·C33), and the sound speed is the longitudinal one at open circuit. The effective polar frequency is that at which one vibration with all the Born charges' strength would give the ions' part of the permittivity. The shifts are means along axis 3, for a field or a strain along it, and linearity is tested only there. Coordinations are Hoppe's effective ones.", "known_errors": ["Mean errors of r²SCAN+rVV10 against measurements at room temperature, with marks that were set beforehand: undoped wurtzites' stiffness, 5% on 15 values (mark 10%); undoped wurtzites' piezoelectric constants, 17% on 6 values (mark 20%); undoped wurtzites' static permittivity, 8% on 5 values (mark 15%); d33 in wurtzite alloys other than AlScN, 57% on 4 values (mark 30%), which misses; their gain in d33, 37% on 6 changes with doping (mark 50%); wurtzites' optical permittivity, 12% on 11 values (mark 10%) and 37% on 5 changes with doping (mark 50%), which misses.", "For GaN alone, the sizes were off by these amounts: static permittivity +0 to +1% (2 values); stiffness −2 to +5% (5 values); optical permittivity +1% (1 value).", "Most alloys' measured values are films' or resonators', and laboratories differ by up to about half, so that error may not all be the method's. Strained films, GaN's piezoelectric constants and hosts other than AlN, GaN and ZnO weren't checked against measurements.", "Against denser k-meshes, in three alloys, the semilocal permittivities, stiffnesses and e33 moved by 0.2% at most, and the shears' e by under 2%.", "In 8 polar cells VASP, along our DFT code's patterns of shifts, differed on average by 12.6% in the ions' part of ε33, 1.2% in e33 and 0.3% in C33.", "In 12 nitride alloys, the standard deviation between two or three quasi-random arrangements was 0 to 8% in e33, 1 to 12% in d33f and 0 to 5% in ε33."], "doubts": ["Some of these results are doubtful; see the notes after them."], "phases": {"wurtzite": {"static_permittivity_33": {"r²SCAN+rVV10": 11.83, "r²SCAN": 11.78, "PBEsol": 12.85, "LDA": 13.3, "HSE06": 11.31}, "static_permittivity_11": {"r²SCAN+rVV10": 9.89, "r²SCAN": 9.97, "PBEsol": 10.28, "LDA": 9.92, "HSE06": 9.55}, "optical_permittivity_33": {"r²SCAN+rVV10": 5.58, "r²SCAN": 5.56, "PBEsol": 6.06, "LDA": 5.87, "HSE06": 5.28}, "optical_permittivity_11": {"r²SCAN+rVV10": 5.33, "r²SCAN": 5.32, "PBEsol": 5.75, "LDA": 5.58, "HSE06": 5.08}, "e33_C_per_m2": {"r²SCAN+rVV10": 0.08, "r²SCAN": 0.1, "PBEsol": -0.17, "LDA": -0.73, "HSE06": 0.21}, "e31_C_per_m2": {"r²SCAN+rVV10": -0.47, "r²SCAN": -0.43, "PBEsol": -0.51, "LDA": -0.44, "HSE06": -0.47}, "e15_C_per_m2": {"r²SCAN+rVV10": -0.24, "r²SCAN": -0.21, "PBEsol": -0.27, "LDA": -0.3, "HSE06": -0.24}, "d33_pm_per_V": {"r²SCAN+rVV10": 0.7, "r²SCAN": 0.7, "PBEsol": 0.0, "LDA": -1.7, "HSE06": 1.0}, "d31_pm_per_V": {"r²SCAN+rVV10": -0.9, "r²SCAN": -0.9, "PBEsol": -1.0, "LDA": -0.4, "HSE06": -1.0}, "d15_pm_per_V": {"r²SCAN+rVV10": -2.2, "r²SCAN": -1.9, "PBEsol": -2.6, "LDA": -2.6, "HSE06": -2.1}, "d33f_pm_per_V": {"r²SCAN+rVV10": 0.19, "r²SCAN": 0.24, "PBEsol": -0.44, "LDA": -1.94, "HSE06": 0.51}, "e31f_C_per_m2": {"r²SCAN+rVV10": -0.49, "r²SCAN": -0.45, "PBEsol": -0.47, "LDA": -0.23, "HSE06": -0.52}, "thickness_coupling_kt2_percent": {"r²SCAN+rVV10": 0.0, "r²SCAN": 0.0, "PBEsol": 0.1, "LDA": 1.2, "HSE06": 0.1}, "C33_GPa": {"r²SCAN+rVV10": 416, "r²SCAN": 414, "PBEsol": 382, "LDA": 376, "HSE06": 422}, "C11_GPa": {"r²SCAN+rVV10": 420, "r²SCAN": 416, "PBEsol": 400, "LDA": 425, "HSE06": 423}, "C12_GPa": {"r²SCAN+rVV10": 145, "r²SCAN": 141, "PBEsol": 138, "LDA": 149, "HSE06": 144}, "C13_GPa": {"r²SCAN+rVV10": 100, "r²SCAN": 98, "PBEsol": 94, "LDA": 107, "HSE06": 101}, "C44_GPa": {"r²SCAN+rVV10": 109, "r²SCAN": 110, "PBEsol": 103, "LDA": 113, "HSE06": 112}, "sound_speed_along_c_km_per_s": {"r²SCAN+rVV10": 8.4, "r²SCAN": 8.41, "PBEsol": 8.07, "LDA": 7.93, "HSE06": 8.47}, "gap_eV": {"r²SCAN+rVV10": 2.59, "r²SCAN": 2.55, "PBEsol": 2.17, "LDA": 2.65, "HSE06": 3.43}, "lattice_constants_A": {"r²SCAN+rVV10": [3.041, 5.027], "r²SCAN": [3.046, 5.039], "PBEsol": [3.044, 5.032], "LDA": [3.019, 4.968], "HSE06": [3.044, 5.029]}, "what_explains_them_in_r²SCAN+rVV10": {"c_over_a": 1.653, "mean_u": 0.3805, "least_and_most_buckling_of_a_column_A": [0.22, 0.9], "volume_per_cation_site_A3": 20.13, "density_g_per_cm3": 5.896, "by_element": {"Ga": {"coordination": 4.0, "bond_A": 1.933, "bader_charge_e": 1.66, "born_charge_11_33_e": [2.61, 2.78], "shift_against_N_pm_per_MV_per_cm": 0.26, "shift_against_N_pm_per_percent_of_strain": 0.64}, "B": {"coordination": 3.7, "bond_A": 1.606, "bader_charge_e": 2.23, "born_charge_11_33_e": [2.42, 2.28], "shift_against_N_pm_per_MV_per_cm": 0.23, "shift_against_N_pm_per_percent_of_strain": -0.53}, "N": {"coordination": 3.2, "bond_A": 1.793, "bader_charge_e": -1.78, "born_charge_11_33_e": [-2.57, -2.68]}}, "largest_shear_stress_that_the_held_shape_leaves_GPa": 1.3, "effective_polar_frequency_11_33_per_cm": [600, 525], "ions'_part_of_the_permittivity_33": {"linear": 6.25, "between fields of ±1 MV/cm": 6.25}, "with_the_ions_clamped": {"e33_C_per_m2": -0.88, "C33_GPa": 504}, "ions'_part_of_e33_C_per_m2": {"linear": 0.96, "between strains of ±0.5%": 0.95}}}}, "changes": {"from": "GaN, stress-free", "the wurtzite phase's static permittivity along c": {"r²SCAN+rVV10": 1.29, "r²SCAN": 1.15, "PBEsol": 1.66, "LDA": 2.6, "HSE06": 1.03, "methods_agree_on_the_sign": "yes"}, "the wurtzite phase's e33, in C/m²": {"r²SCAN+rVV10": -0.71, "r²SCAN": -0.63, "PBEsol": -0.92, "LDA": -1.54, "HSE06": -0.56, "methods_agree_on_the_sign": "yes"}, "the wurtzite phase's d33 with its plane clamped, in pm/V": {"r²SCAN+rVV10": -1.77, "r²SCAN": -1.58, "PBEsol": -2.4, "LDA": -3.92, "HSE06": -1.41, "methods_agree_on_the_sign": "yes"}, "the wurtzite phase's thickness coupling kt², in %": {"r²SCAN+rVV10": -1.6, "r²SCAN": -1.4, "PBEsol": -1.4, "LDA": -0.5, "HSE06": -1.5, "methods_agree_on_the_sign": "yes"}, "the wurtzite phase's C33, in GPa": {"r²SCAN+rVV10": 12, "r²SCAN": 15, "PBEsol": 0, "LDA": -33, "HSE06": 21, "methods_agree_on_the_sign": "no"}}, "r²SCAN+rVV10_structure_of_the_wurtzite_phase": {"cell_A": [[9.122, 0.0, 0.0], [0.0, 10.533, 0.0], [0.0, 0.0, 10.054]], "fractional_positions": {"Ga": "0.0029 0.9977 0.0029; 0.1776 0.2458 0.0026; 0.9957 0.1727 0.2528; 0.1676 0.4233 0.2466; 0.0079 0.9977 0.5044; 0.1770 0.2483 0.5032; 0.9993 0.1663 0.7540; 0.1794 0.4253 0.7496; 0.9967 0.5013 0.0065; 0.1858 0.7525 0.0012; 0.9977 0.6656 0.2512; 0.1792 0.9118 0.2531; 0.0051 0.5027 0.4961; 0.1846 0.7432 0.5029; 0.0059 0.6691 0.7540; 0.1840 0.9122 0.7508; 0.3375 0.1577 0.2486; 0.5013 0.4220 0.2362; 0.4880 0.2530 0.5022; 0.3398 0.1697 0.7583; 0.3464 0.4956 0.9884; 0.4980 0.7523 0.0073; 0.4976 0.9077 0.2465; 0.4896 0.7439 0.4946; 0.4921 0.9158 0.7572; 0.8248 0.2508 0.0083; 0.6630 0.1724 0.2438; 0.6534 0.0042 0.5038; 0.8296 0.2534 0.4979; 0.6525 0.1776 0.7657; 0.8243 0.4175 0.7488; 0.6621 0.4906 0.0109; 0.8192 0.7539 0.0082; 0.8228 0.9148 0.2489; 0.6566 0.5005 0.4859; 0.8281 0.7520 0.4991; 0.6537 0.6594 0.7515; 0.8225 0.9198 0.7598", "B": "0.3481 0.0052 0.0054; 0.4997 0.2411 0.0101; 0.3356 0.9985 0.4999; 0.4922 0.4293 0.7132; 0.3411 0.6560 0.2467; 0.3344 0.4988 0.4487; 0.3464 0.6598 0.7514; 0.6522 0.0078 0.0081; 0.8323 0.4248 0.2559; 0.6679 0.6583 0.2566", "N": "0.0013 0.9945 0.1942; 0.1703 0.2513 0.1934; 0.0026 0.1696 0.4427; 0.1932 0.4265 0.4431; 0.0032 0.9910 0.6969; 0.1693 0.2528 0.6932; 0.9984 0.1677 0.9447; 0.1667 0.4172 0.9417; 0.9777 0.4909 0.2005; 0.1954 0.7350 0.1966; 0.0048 0.6753 0.4408; 0.1943 0.9222 0.4484; 0.9981 0.4999 0.6860; 0.1975 0.7314 0.6967; 0.0009 0.6790 0.9478; 0.2006 0.9314 0.9450; 0.3374 0.9958 0.1630; 0.4947 0.2506 0.1704; 0.3347 0.1403 0.4425; 0.4715 0.4237 0.4310; 0.3379 0.0062 0.6637; 0.4922 0.2834 0.6925; 0.3566 0.1537 0.9545; 0.5049 0.3809 0.9590; 0.3333 0.5222 0.1845; 0.5002 0.7236 0.2034; 0.3350 0.6396 0.4138; 0.4754 0.9223 0.4422; 0.3608 0.5115 0.7098; 0.4786 0.7406 0.6915; 0.3429 0.6651 0.9127; 0.4997 0.9355 0.9563; 0.6611 0.0026 0.1682; 0.8292 0.2789 0.1998; 0.6580 0.1725 0.4344; 0.8339 0.4211 0.4173; 0.6564 0.0077 0.6929; 0.8271 0.2474 0.6893; 0.6449 0.1565 0.9611; 0.8315 0.4173 0.9363; 0.6871 0.5100 0.2086; 0.8054 0.7380 0.2003; 0.6631 0.6691 0.4163; 0.8281 0.9233 0.4397; 0.6414 0.4896 0.6816; 0.8263 0.7481 0.6911; 0.6601 0.6596 0.9400; 0.8021 0.9317 0.9524"}}, "notes_on_the_results": {"doubts": ["The methods disagree widely on the wurtzite phase's d33 with its plane clamped, in pm/V: from -1.94 to 0.51."]}, "run_times": ["one phase's search with PET-MAD, and its r²SCAN+rVV10 relaxations in our DFT code (96 atoms): 219 s on 4 vCPUs (AMD EPYC).", "one phase's search with PET-MAD, and its r²SCAN+rVV10 relaxations in our DFT code (96 atoms): 133 s on 8 vCPUs (AMD EPYC).", "r²SCAN+rVV10 relaxations and responses to fields and strains, for 1 phase, in our DFT code (96 atoms): 105 s on one H100.", "the phases relaxed again in r²SCAN, in our DFT code, with steps from PET-MAD (96 atoms): 64 s on 4 vCPUs (AMD EPYC).", "r²SCAN relaxations and responses to fields and strains, for 1 phase, in our DFT code (96 atoms): 64 s on one H200.", "the phases relaxed again in PBEsol, in our DFT code, with steps from PET-MAD (96 atoms): 43 s on 4 vCPUs (AMD EPYC).", "PBEsol relaxations and responses to fields and strains, for 1 phase, in our DFT code (96 atoms): 61 s on one H200.", "the phases relaxed again in LDA, in our DFT code, with steps from PET-MAD (96 atoms): 57 s on 4 vCPUs (AMD EPYC).", "LDA relaxations and responses to fields and strains, for 1 phase, in our DFT code (96 atoms): 57 s on one H200.", "HSE06 relaxations and responses to fields and strains, for 1 phase, in our DFT code (96 atoms): 166 s on one H200."]}